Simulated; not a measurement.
{"formula": "La2NiPdSi4", "space_group": "Amm2", "property": "plasma frequency and Fermi velocity", "method": {"name": "r²SCAN", "program": "The DFT code and BoltzTraP2 26.3.1", "known_error": "In our tests on 28 metals, its plasma frequencies missed the measured ones by 13% in the median and were mostly too high, most of all in the magnets Fe and FeSn, at 1.7 and 2.6 times the measured."}, "notes": ["BoltzTraP2 interpolated the bands from 600 irreducible k-points. The sums over the Fermi surface are at 300 K, without spin–orbit coupling. The plasma frequency is Drude's, unscreened. All electrons are taken to have one mean free path λ, which isn't calculated. Correlations that make electrons heavier are left out."], "structure": {"cell": {"a": 4.157, "b": 4.284, "c": 16.921}, "sites": [["La", "2a", 0, 0, 0], ["La", "2b", 0.5, 0, 0.2121], ["Ni", "2a", 0, 0, 0.7869], ["Pd", "2b", 0.5, 0, 0.4245], ["Si", "2a", 0, 0, 0.3497], ["Si", "2a", 0, 0, 0.6477], ["Si", "2b", 0.5, 0, 0.5702], ["Si", "2b", 0.5, 0, 0.8505]], "relaxed_in": "r²SCAN", "starting_structure": "a calculated one from the Open Quantum Materials Database"}, "values": {"plasma_frequency_eV": 4.19, "rms_fermi_velocity_1e5_m_per_s": 5.55, "resistivity_times_mean_free_path_1e-16_ohm_m2": 16.7, "lowest_plasma_frequency_eV": 3.15, "highest_plasma_frequency_eV": 4.68, "resistivity_times_mean_free_path_along_best_axis_1e-16_ohm_m2": 13.6, "resistivity_times_mean_free_path_along_worst_axis_1e-16_ohm_m2": 26.8}, "ground_state": {"method": "r²SCAN", "program": "dft", "energy_above_hull_meV_per_atom": 10, "magnetic_order": "none"}, "notes_on_the_results": {"notes": ["The plasma frequency is 4.68 eV along a, 4.56 along b and 3.15 along c, with a root mean square of 4.19. On their own k-mesh, these sums have 0.41 states per eV and atom at the Fermi level.", "The resistivity times λ is 13.6 × 10⁻¹⁶ Ω m² along a, 14.6 along b and 26.8 along c, with a harmonic mean of 16.7."]}, "run_times": {"this_property": ["r²SCAN single point with band energies (8 atoms, 270 k-points, bands at 102 k-points): 35 s on 4 vCPUs (AMD EPYC).", "r²SCAN single point with band energies, 4 runs (8 atoms, 270 k-points): from 13 s (bands at 240 k-points) to 20 s (bands at 600 k-points) on 16 vCPUs (AMD EPYC), summing to 66 s.", "BoltzTraP2, band interpolation and Boltzmann transport, 3 runs (8 atoms, 5 bands): from 5 s (102 irreducible k-points) to 7 s (600 irreducible k-points) on 4 vCPUs (AMD EPYC), summing to 18 s.", "Together these used 21 vCPU-minutes."]}}